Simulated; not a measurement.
{"material": "BaAl2Si2", "space_group": "Cmcm (63)", "method": "Plane-wave PAW DFT in our DFT code, on a perfect, fully ordered crystal, which may really be disordered, or stable only at another pressure or temperature. The main method, r²SCAN, relaxed it at 0 K within its space group, and searched its primitive cell for a lower electronic or magnetic state. Its Fermi surface is in r²SCAN, PBEsol, LAK (the meta-GGA of Lebeda, Aschebrock and Kümmel), HSE06 and r²SCAN with spin–orbit coupling, all from that structure and any moments, with no further search. Spin–orbit coupling is left out unless it's named. The interpolated bands were cut into sheets at a row of energies, for a thermal mean at 295 K, and Chambers's formula was summed over the electrons' semiclassical orbits on them, without magnetic breakdown. Except in any section on phonons, the scattering isn't calculated. Every state is assumed to have either the same mean free path λ or the same relaxation time, whose size then cancels from the weak-field Hall coefficient. In r²SCAN with spin–orbit coupling the sheets are the program's coarser ones, since the run with the usual ones failed. The Hall tensors for assumed scattering in r²SCAN with spin–orbit coupling, at 295 K, and any bands' parts of them, come instead from further runs, in which our own code summed the weak-field limit of Chambers's formula over the sheets' triangles, with no orbits. Those sheets were cut at the usual accuracy.", "definitions": "The Hall tensor R is that of E = (R B) × J, and is negative for electrons. Its mean is a third of its trace. The Hall density is 1/|eR|, from that mean, and counts the carriers only for a single round pocket. ρλ is the resistivity times an equal path, and its mean is that of the mean conductivity. The Hall mobility is the size of the mean R over the mean resistivity, so in an anisotropic metal it mixes directions. It's left out where the anisotropy is extreme, or puts it above the mobility for every choice of axes. The ballistic conductance is per area of the named plane. x lies along a, y in the plane of a and b, and z at right angles to both.", "tests": "Our tests, as shares of a Hall tensor's largest component (or of 0.5e-10 m³/C, if that is more), for assumed scattering: in the main method, finer meshes and sheets moved about 4,000 metals' tensors at 0 K by a median 0.3%, about one in 100 by over 10%, and the worst by 56%. Our own sum over the triangles stands in for the orbits where the usual sheets failed, where ρλ differs over tenfold between directions, or where the tensors at 0 and 295 K lie very far apart. In PBEsol, VASP with BoltzTraP2 repeated 131 cells of up to 8 atoms within a median 2.5% for equal paths and 5% for equal times, though a tenth were over about 20% off, and the worst 73%. The finer settings moved the mean transverse magnetoresistance at 100 T nm by a median 0.3% of itself and up to 20%, where it's over 0.001%. HSE06's k-mesh is twice as coarse as the others', and neither it nor the phonons' meshes were tested.", "lab_check": "Our Hall coefficients missed their lab check, which was fixed beforehand for equal paths. In 15 nonmagnetic compounds at room temperature, two of them silicides and none an aluminide, the main method's differed from the measured ones by a median 59%, with one sign wrong, and 5 of 14 elements' signs were wrong too. For equal times the compounds' differed by 57%, with no sign wrong. With the phonons' own scattering they differed by 39%, with no sign wrong, in the 14 that gave a value. Most of the measurements are of films or were read off figures, and three doubtful ones were left out. Other studies of three of our worst misses, which we looked for only afterwards, differ from those used by up to tenfold and lie nearer to ours, so these figures may overstate our errors up to twofold.", "with_the_phonons'_scattering": "Its phonons weren't calculated, so its stability is unchecked too.", "Hall_coefficient_at_295_K_for_assumed_scattering_1e-10_m3_C": {"r²SCAN": {"equal_mean_free_paths": {"field along a": 0.243, "field along b": -28.0, "field along c": -6.87, "mean": -11.5}, "equal_relaxation_times": {"field along a": 11.0, "field along b": -22.0, "field along c": -0.898, "mean": -3.99}}, "PBEsol": {"equal_mean_free_paths": {"field along a": 3.18, "field along b": -25.8, "field along c": -0.372, "mean": -7.68}, "equal_relaxation_times": {"field along a": 4.56, "field along b": -18.2, "field along c": -2.81, "mean": -5.48}}, "LAK": {"equal_mean_free_paths": {"field along a": 0.853, "field along b": -27.0, "field along c": -11.2, "mean": -12.5}, "equal_relaxation_times": {"field along a": 22.4, "field along b": -23.6, "field along c": 1.74, "mean": 0.163}}, "HSE06": {"equal_mean_free_paths": {"field along a": -2.05, "field along b": -23.6, "field along c": -7.04, "mean": -10.9}, "equal_relaxation_times": {"field along a": 15.4, "field along b": -23.2, "field along c": 1.51, "mean": -2.1}}, "r²SCAN with spin–orbit coupling": {"equal_mean_free_paths": {"field along a": -0.874, "field along b": -29.4, "field along c": -5.89, "mean": -12.1}, "equal_relaxation_times": {"field along a": 10.2, "field along b": -23.3, "field along c": -0.794, "mean": -4.65}}}, "its_mean_for_equal_paths": {"sign": "All 5 methods with a value have it negative, though they share that assumption.", "range_across_methods_1e-10_m3_C": 4.82, "as_percent_of_their_mean_size": 44.0, "equal_times_give_the_opposite_sign_in": ["LAK"]}, "from_that_mean": {"r²SCAN": {"sign": "as of electrons", "Hall_density_1e22_per_cm3": 0.541, "Hall_density_per_atom": 0.13, "Hall_mobility_for_each_nm_of_path_cm2_V_s": 2.06}, "PBEsol": {"sign": "as of electrons", "Hall_density_1e22_per_cm3": 0.813, "Hall_density_per_atom": 0.195, "Hall_mobility_for_each_nm_of_path_cm2_V_s": 1.64}, "HSE06": {"sign": "as of electrons", "Hall_density_1e22_per_cm3": 0.572, "Hall_density_per_atom": 0.137, "Hall_mobility_for_each_nm_of_path_cm2_V_s": 1.75}, "r²SCAN with spin–orbit coupling": {"sign": "as of electrons", "Hall_density_1e22_per_cm3": 0.518, "Hall_density_per_atom": 0.124, "Hall_mobility_for_each_nm_of_path_cm2_V_s": 2.13}}, "by_band_in_r²SCAN_for_equal_paths": {"about": "The bands near the Fermi level, upwards in energy, but for those with next to no part. Two that a screw axis sticks together on a face of the zone count as one.", "bands": [{"percent_of_the_conductivity": 47.7, "part_of_the_mean_Hall_coefficient_1e-10_m3_C": 17.2}, {"percent_of_the_conductivity": 52.3, "part_of_the_mean_Hall_coefficient_1e-10_m3_C": -28.7}]}, "magnetoresistance": {"about": "The rise of the resistivity in a field, in % and to no finer than 0.001, for equal paths. It depends only on the field times the path. A mean is over fields and currents along x, y and z. These values have no lab check.", "transverse_mean": {"r²SCAN": {"100 T nm": 3.3, "1000 T nm": 88.0}, "PBEsol": {"100 T nm": 3.5, "1000 T nm": 76.0}, "LAK": {"100 T nm": 3.4, "1000 T nm": 100.0}, "HSE06": {"100 T nm": 3.3, "1000 T nm": 96.0}, "r²SCAN with spin–orbit coupling": {"100 T nm": 3.9, "1000 T nm": 92.0}}, "longitudinal_mean": {"r²SCAN": {"100 T nm": 1.3, "1000 T nm": 13.0}, "PBEsol": {"100 T nm": 1.7, "1000 T nm": 18.0}, "LAK": {"100 T nm": 1.2, "1000 T nm": 13.0}, "HSE06": {"100 T nm": 1.2, "1000 T nm": 13.0}, "r²SCAN with spin–orbit coupling": {"100 T nm": 1.2, "1000 T nm": 12.0}}, "in_r²SCAN_at_100_T_nm": {"field along x": {"current along x": 1.1, "current along y": 3.0, "current along z": 2.1}, "field along y": {"current along x": 3.4, "current along y": 1.5, "current along z": 3.8}, "field along z": {"current along x": 3.4, "current along y": 4.3, "current along z": 1.2}}}, "Fermi_surface": {"r²SCAN": {"rho_lambda_1e-16_ohm_m2": {"along a": 44.8, "along b": 54.8, "along c": 77.0, "mean": 56.0}, "mean_speed_1e5_m_s": 5.81, "ballistic_conductance_1e15_S_m2": {"(001)": 0.111, "(100)": 0.151, "(010)": 0.132, "(110)": 0.15, "(101)": 0.147, "(011)": 0.121, "(111)": 0.146}}, "PBEsol": {"rho_lambda_1e-16_ohm_m2": {"along a": 37.2, "along b": 49.8, "along c": 58.2, "mean": 46.8}, "mean_speed_1e5_m_s": 5.62, "ballistic_conductance_1e15_S_m2": {"(001)": 0.142, "(100)": 0.183, "(010)": 0.151, "(110)": 0.179, "(101)": 0.179, "(011)": 0.145, "(111)": 0.176}}, "LAK": {"rho_lambda_1e-16_ohm_m2": {"along a": 53.4, "along b": 62.3, "along c": 115.0, "mean": 69.0}, "mean_speed_1e5_m_s": 5.92, "ballistic_conductance_1e15_S_m2": {"(001)": 0.0804, "(100)": 0.125, "(010)": 0.112, "(110)": 0.125, "(101)": 0.12, "(011)": 0.0959, "(111)": 0.121}}, "HSE06": {"rho_lambda_1e-16_ohm_m2": {"along a": 48.0, "along b": 57.3, "along c": 101.0, "mean": 62.3}, "mean_speed_1e5_m_s": 6.52, "ballistic_conductance_1e15_S_m2": {"(001)": 0.0909, "(100)": 0.139, "(010)": 0.123, "(110)": 0.139, "(101)": 0.133, "(011)": 0.106, "(111)": 0.134}}, "r²SCAN with spin–orbit coupling": {"rho_lambda_1e-16_ohm_m2": {"along a": 45.0, "along b": 55.1, "along c": 78.6, "mean": 56.5}, "mean_speed_1e5_m_s": 5.77, "ballistic_conductance_1e15_S_m2": {"(001)": 0.109, "(100)": 0.15, "(010)": 0.131, "(110)": 0.149, "(101)": 0.146, "(011)": 0.12, "(111)": 0.145}}}, "at_0_K": {"Hall_coefficient_1e-10_m3_C": {"r²SCAN": {"equal_mean_free_paths": {"field along a": -7.59, "field along b": -45.6, "field along c": -10.8, "mean": -21.3}, "equal_relaxation_times": {"field along a": 8.32, "field along b": -27.0, "field along c": -1.62, "mean": -6.77}}, "PBEsol": {"equal_mean_free_paths": {"field along a": 0.805, "field along b": -39.8, "field along c": 0.845, "mean": -12.7}, "equal_relaxation_times": {"field along a": 3.81, "field along b": -26.7, "field along c": -3.08, "mean": -8.64}}, "LAK": {"equal_mean_free_paths": {"field along a": 2.0, "field along b": -25.1, "field along c": -14.5, "mean": -12.5}, "equal_relaxation_times": {"field along a": 20.8, "field along b": -24.1, "field along c": 1.46, "mean": -0.618}}, "HSE06": {"equal_mean_free_paths": {"field along a": -5.47, "field along b": -20.4, "field along c": -10.1, "mean": -12.0}, "equal_relaxation_times": {"field along a": 13.5, "field along b": -23.3, "field along c": 1.25, "mean": -2.84}}, "r²SCAN with spin–orbit coupling": {"equal_mean_free_paths": {"field along a": -8.37, "field along b": -47.1, "field along c": -10.4, "mean": -21.9}, "equal_relaxation_times": {"field along a": 7.5, "field along b": -28.8, "field along c": -1.61, "mean": -7.64}}}, "largest_change_of_a_component_with_finer_meshes_and_sheets_in_r²SCAN": {"equal_mean_free_paths": {"1e-10_m3_C": 0.99, "percent_of_the_largest_component": 2.2}, "equal_relaxation_times": {"1e-10_m3_C": 0.08, "percent_of_the_largest_component": 0.3}}}, "copper_calculated_likewise": {"Hall_coefficient_at_295_K_1e-10_m3_C": {"with_the_phonons'_scattering": {"r²SCAN": -0.399, "PBEsol": -0.389, "RPBE": -0.477}, "equal_mean_free_paths": {"r²SCAN": -0.357, "PBEsol": -0.358, "LAK": -0.35, "HSE06": -0.375}, "equal_relaxation_times": {"r²SCAN": -0.452, "PBEsol": -0.453, "LAK": -0.444, "HSE06": -0.472}}, "transverse_magnetoresistance_at_100_T_nm_percent": {"r²SCAN": 0.027, "PBEsol": 0.027, "LAK": 0.027, "HSE06": 0.028}}, "structure_in_r²SCAN": {"conventional_cell": {"lengths_A": [4.3289, 10.7811, 10.2657], "angles_deg": [90.0, 90.0, 90.0]}, "primitive_vectors_A": [[2.1645, -5.3906, 0.0], [2.1645, 5.3906, 0.0], [0.0, 0.0, 10.2657]], "fractional_sites": [["Ba", 0.9138, 0.0862, 0.25], ["Ba", 0.0862, 0.9138, 0.75], ["Al", 0.6218, 0.3782, 0.0339], ["Al", 0.3782, 0.6218, 0.5339], ["Al", 0.6218, 0.3782, 0.4661], ["Al", 0.3782, 0.6218, 0.9661], ["Si", 0.7999, 0.2001, 0.633], ["Si", 0.2001, 0.7999, 0.133], ["Si", 0.7999, 0.2001, 0.867], ["Si", 0.2001, 0.7999, 0.367]]}, "run_times": ["r²SCAN relaxation of the crystal, with a search for lower electronic states, in our DFT code (10 atoms): 120 s on 32 vCPUs (AMD EPYC 9755).", "r²SCAN Fermi sheets at 295 K, with their orbits in a magnetic field, in our DFT code (10 atoms): 113 s on 16 vCPUs (AMD EPYC).", "r²SCAN Fermi sheets at 0 K, with their orbits in a magnetic field, in our DFT code, 2 runs (10 atoms): 34 to 92 s each on 16 vCPUs (Intel Xeon).", "PBEsol Fermi sheets at 295 K, with their orbits in a magnetic field, in our DFT code (10 atoms): 305 s on 16 vCPUs (Intel Xeon).", "PBEsol Fermi sheets at 0 K, with their orbits in a magnetic field, in our DFT code (10 atoms): 46 s on 16 vCPUs (Intel Xeon).", "LAK Fermi sheets at 295 K, with their orbits in a magnetic field, in our DFT code (10 atoms): 93 s on 16 vCPUs (Intel Xeon).", "LAK Fermi sheets at 0 K, with their orbits in a magnetic field, in our DFT code (10 atoms): 47 s on 16 vCPUs (Intel Xeon).", "HSE06 Fermi sheets at 295 K, with their orbits in a magnetic field, in our DFT code (10 atoms): 266 s on 16 vCPUs (Intel Xeon).", "HSE06 Fermi sheets at 0 K, with their orbits in a magnetic field, in our DFT code (10 atoms): 69 s on 16 vCPUs (Intel Xeon).", "r²SCAN with spin–orbit coupling Fermi sheets at 295 K, with their orbits in a magnetic field, in our DFT code, in which at least one calculation stopped for want of memory: 323 s on 16 vCPUs (Intel Xeon).", "r²SCAN with spin–orbit coupling Fermi sheets at 295 K, with their orbits in a magnetic field, in our DFT code (10 atoms): 51 s on 16 vCPUs (AMD EPYC).", "r²SCAN with spin–orbit coupling Fermi sheets at 0 K, with their orbits in a magnetic field, in our DFT code (10 atoms): 156 s on 16 vCPUs (Intel Xeon).", "r²SCAN with spin–orbit coupling Fermi sheets at 295 K, for the sum over their triangles, in our DFT code (10 atoms): 291 s on 16 vCPUs (AMD EPYC)."]}